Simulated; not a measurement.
{"material": "amorphous Y₄₇Zr₂₇La₁₉Si₇ oxynitride with 23% N", "family": "amorphous high-κ oxides", "design": {"base": "Y", "second": "Si", "second_percent": 7, "third": "Zr", "third_percent": 27, "fourth": "La", "fourth_percent": 19, "nitrogen": 23}, "nominal_atomic_percent": {"La": 7.61, "N": 13.79, "O": 46.17, "Si": 2.8, "Y": 18.82, "Zr": 10.81}, "method": "One cell of this glass, which learned potentials quenched from the melt and DFT then relaxed. One cell's values scatter about the glass's. Springs kept the hot anions from pairing. So fast a quench leaves more disorder than a real glass has, and the composition may really crystallise or unmix. VASP then calculated the cells in r²SCAN+rVV10 at one k-point, without spin. A cell counts as relaxed if no force is over 0.15 eV/Å. A learned potential proposes how the ions follow a strain or a field, and directions in which it slides are pinned. That can leave one cell's modulus a fifth too high. The moduli are Voigt's averages, an upper bound. Neighbours are counted within 1.32 times the cation's usual distance to its three nearest anions, and their means are over the cations. The mean bond length averages each kind of bond's median. The formation energy is from the elements' crystals and molecules, whose runs had their own cutoff and k-meshes, with no correction. The electrons' responses are plain r²SCAN's. The spectrum is of independent electrons on a finer mesh, with the empty bands raised by HSE06's shift. Tauc's line is fitted where α is 30,000 to 200,000 per cm, and no gap is given where it ends well below the cells' lowest transitions. The index is at 633 nm, from ε∞ in a finite field, with that spectrum's dispersion.", "check_against_measurements": {"summary": "Against measurements on dense films and bulk glasses of oxides and oxynitrides, this method's mean error, and its root-mean-square error in a change, were: density 1% low and 5% (45 cases); Young's modulus 18% low and 21% (29 cases); index 1% high and 3% (34 cases); dielectric constant κ 3% low and 37% (76 cases); Tauc gap 13% low and 23% (31 cases, and 1 with no value). Over amorphous materials of all sorts, they were 1% high and 2% for 50 bond lengths, and 1% high and 13% for 53 coordination numbers. No formation energy or thermal conductivity was compared.", "properties": {"density": {"bar": "met", "least_change_taken_as_resolved": "12%"}, "Young's modulus": {"bar": "missed, with an error in a change of 21% (23% among films), against a bar of 11% and 64% for predicting no change", "least_change_taken_as_resolved": "26%"}, "refractive index": {"bar": "missed, with an error in a change of 4.1% among films, against a bar of 3.5% and 19% for predicting no change", "least_change_taken_as_resolved": "7%"}, "dielectric constant κ": {"bar": "missed, with an error in a change of 37% (45% among films), against a bar of 15% and 90% for predicting no change", "least_change_taken_as_resolved": "57%"}, "Tauc gap": {"bar": "missed, with an error in a change of 23%, against a bar of 9% and 39% for predicting no change", "least_change_taken_as_resolved": "26%"}, "mean bond length": {"bar": "missed, with an error in a change of 2.7% among films, against a bar of 2% and 22% for predicting no change", "least_change_taken_as_resolved": "4%"}, "mean coordination number": {"bar": "missed, with an error in a change of 13% (15% among films), against a bar of 10% and 69% for predicting no change", "least_change_taken_as_resolved": "17%"}}}, "atoms_in_the_cell": {"La": 8, "N": 14, "O": 46, "Si": 3, "Y": 18, "Zr": 11}, "density_g_per_cm3": 5.296, "youngs_modulus_gpa": 102.482, "mean_coordination": 5.9, "mean_bond_length_angstrom": 2.281, "formation_energy_ev_per_atom": -3.184, "bulk_modulus_gpa": 109.932, "shear_modulus_gpa": 38.108, "failures": [], "structure_from_the_learned_potential": {"cubic_cell_side_angstrom": 11.425, "positions_angstrom": {"La": [[10.92, 6.37, 0.625], [2.241, 2.122, 7.26], [4.853, 0.227, 5.745], [3.563, 7.987, 6.254], [7.035, 7.82, 6.609], [6.583, 3.785, 5.089], [0.514, 10.234, 6.28], [10.408, 1.674, 9.141]], "N": [[1.276, 6.035, 10.466], [6.665, 0.775, 4.141], [5.198, 8.885, 8.174], [3.844, 4.238, 10.219], [1.041, 2.719, 9.421], [4.512, 2.816, 5.879], [7.876, 0.587, 10.109], [8.168, 9.461, 8.16], [9.068, 6.521, 4.605], [10.95, 8.642, 10.181], [4.939, 7.724, 10.873], [6.282, 0.212, 7.663], [8.873, 1.545, 1.445], [2.389, 9.118, 10.657]], "O": [[6.221, 6.404, 8.902], [3.188, 6.93, 4.17], [0.478, 9.877, 3.987], [3.248, 0.927, 8.908], [2.243, 4.582, 7.354], [8.464, 5.516, 2.158], [0.132, 1.052, 7.14], [5.047, 6.253, 6.33], [2.443, 0.007, 5.553], [4.608, 1.965, 0.319], [8.875, 1.751, 7.273], [5.257, 8.033, 2.117], [10.142, 4.131, 9.032], [7.19, 3.653, 10.425], [8.862, 2.965, 4.258], [0.945, 7.299, 5.437], [4.965, 10.464, 10.626], [2.424, 9.719, 2.032], [10.177, 8.757, 6.043], [6.746, 4.017, 7.452], [10.628, 0.125, 11.261], [5.203, 10.666, 1.856], [7.851, 9.206, 10.962], [3.67, 1.6, 3.516], [4.987, 9.358, 5.072], [0.238, 6.569, 7.979], [8.946, 6.807, 7.794], [8.522, 10.509, 2.439], [11.122, 8.372, 1.789], [7.872, 7.946, 2.579], [7.779, 9.413, 5.06], [6.415, 3.256, 1.884], [11.064, 4.587, 5.594], [3.592, 6.775, 8.837], [3.867, 4.326, 3.685], [8.65, 6.492, 10.708], [1.976, 9.134, 7.781], [5.247, 5.535, 0.935], [11.401, 1.567, 3.411], [1.632, 0.838, 0.984], [1.93, 2.992, 4.907], [2.896, 6.747, 1.499], [9.708, 0.151, 4.956], [0.567, 5.823, 3.061], [6.424, 5.992, 3.792], [10.51, 4.001, 1.273]], "Si": [[3.519, 2.926, 4.492], [5.056, 7.552, 9.194], [7.921, 6.513, 3.366]], "Y": [[4.527, 4.855, 7.849], [5.403, 1.32, 2.231], [2.705, 1.971, 10.712], [8.153, 5.12, 8.929], [7.068, 2.028, 8.513], [11.152, 1.908, 1.339], [10.204, 4.752, 3.544], [0.715, 9.944, 0.44], [3.479, 10.239, 9.051], [1.459, 7.946, 3.144], [8.236, 11.026, 6.526], [8.332, 3.606, 0.965], [9.68, 9.114, 3.8], [1.833, 0.17, 3.322], [6.377, 9.594, 3.347], [6.879, 7.309, 0.527], [10.585, 2.204, 5.529], [1.751, 5.229, 4.999]], "Zr": [[5.411, 3.735, 0.004], [3.36, 6.141, 11.005], [4.454, 6.23, 2.792], [6.672, 10.373, 9.317], [8.712, 11.209, 0.331], [8.561, 0.96, 3.442], [9.104, 8.232, 9.484], [0.761, 4.715, 8.921], [10.528, 6.8, 6.258], [4.096, 9.316, 0.701], [1.2, 7.911, 9.326]]}}, "structure_relaxed_by_dft": {"cubic_cell_side_angstrom": 11.405, "positions_angstrom": {"La": [[10.904, 6.348, 0.643], [2.233, 2.111, 7.241], [4.857, 0.215, 5.724], [3.536, 7.981, 6.232], [7.017, 7.774, 6.583], [6.557, 3.79, 5.06], [0.515, 10.211, 6.253], [10.397, 1.664, 9.139]], "N": [[1.286, 6.023, 10.455], [6.664, 0.786, 4.142], [5.192, 8.872, 8.143], [3.851, 4.215, 10.159], [1.043, 2.706, 9.419], [4.485, 2.815, 5.904], [7.834, 0.595, 10.099], [8.169, 9.442, 8.162], [9.047, 6.505, 4.607], [10.939, 8.628, 10.185], [4.943, 7.696, 10.841], [6.282, 0.197, 7.638], [8.866, 1.564, 1.434], [2.386, 9.11, 10.654]], "O": [[6.222, 6.4, 8.851], [3.167, 6.885, 4.167], [0.473, 9.886, 3.957], [3.266, 0.932, 8.883], [2.219, 4.573, 7.331], [8.471, 5.526, 2.141], [0.124, 1.031, 7.142], [5.027, 6.234, 6.298], [2.448, 11.404, 5.554], [4.588, 1.954, 0.336], [8.86, 1.751, 7.257], [5.261, 8.008, 2.105], [10.122, 4.12, 9.044], [7.163, 3.646, 10.377], [8.832, 2.97, 4.26], [0.953, 7.322, 5.444], [4.951, 10.437, 10.62], [2.414, 9.7, 2.036], [10.136, 8.757, 6.026], [6.757, 4.016, 7.413], [10.609, 0.14, 11.229], [5.157, 10.65, 1.871], [7.837, 9.175, 10.956], [3.685, 1.588, 3.525], [4.957, 9.335, 5.05], [0.225, 6.563, 7.977], [8.932, 6.791, 7.762], [8.484, 10.507, 2.433], [11.082, 8.354, 1.807], [7.87, 7.948, 2.575], [7.745, 9.385, 5.058], [6.426, 3.264, 1.871], [11.031, 4.589, 5.602], [3.584, 6.761, 8.818], [3.901, 4.297, 3.663], [8.639, 6.465, 10.694], [1.965, 9.126, 7.778], [5.173, 5.501, 0.929], [11.361, 1.586, 3.41], [1.629, 0.825, 0.999], [1.925, 2.987, 4.878], [2.886, 6.775, 1.49], [9.697, 0.137, 4.944], [0.572, 5.808, 3.075], [6.415, 6.001, 3.765], [10.507, 4.006, 1.286]], "Si": [[3.522, 2.919, 4.494], [5.056, 7.539, 9.163], [7.924, 6.512, 3.358]], "Y": [[4.521, 4.829, 7.815], [5.415, 1.32, 2.229], [2.705, 1.951, 10.694], [8.138, 5.107, 8.894], [7.047, 2.022, 8.48], [11.143, 1.917, 1.33], [10.185, 4.722, 3.54], [0.707, 9.934, 0.456], [3.492, 10.22, 9.035], [1.452, 7.932, 3.142], [8.239, 10.982, 6.518], [8.327, 3.622, 0.928], [9.665, 9.126, 3.781], [1.838, 0.183, 3.314], [6.365, 9.574, 3.334], [6.888, 7.305, 0.532], [10.528, 2.204, 5.56], [1.739, 5.218, 5.005]], "Zr": [[5.399, 3.71, 0.002], [3.379, 6.119, 10.985], [4.448, 6.216, 2.791], [6.662, 10.355, 9.3], [8.69, 11.196, 0.328], [8.559, 0.978, 3.435], [9.098, 8.205, 9.482], [0.76, 4.706, 8.914], [10.502, 6.797, 6.25], [4.08, 9.284, 0.714], [1.206, 7.898, 9.32]]}}, "run_times": ["melt and quench on the learned potential PET-MAD-S 1.6 (with VASP's single points, to correct its pressure), 6 runs (95 to 105 atoms): 6,004 to 8,937 s each on 4 vCPUs (AMD EPYC).", "r²SCAN+rVV10 relaxation in VASP, 6 runs (95 to 105 atoms): 528 to 2,067 s each on 16 vCPUs (AMD EPYC, Intel Xeon).", "r²SCAN response to a field in VASP, 4 runs (95 to 102 atoms): 2,080 to 4,826 s each on 16 vCPUs (AMD EPYC, Intel Xeon).", "r²SCAN+rVV10 force constants in VASP, 4 runs (95 to 102 atoms): 751 to 926 s each on 16 vCPUs (AMD EPYC).", "r²SCAN+rVV10 elastic constants in VASP, 5 runs (95 to 105 atoms): 896 to 1,718 s each on 16 vCPUs (AMD EPYC, Intel Xeon).", "HSE06 levels in VASP, 4 runs (95 to 102 atoms): 331 to 555 s each on 16 vCPUs (AMD EPYC, Intel Xeon).", "r²SCAN optical spectrum in VASP, 4 runs (95 to 102 atoms): 932 to 1,471 s each on 16 vCPUs (AMD EPYC, Intel Xeon).", "r²SCAN+rVV10 elastic constants in VASP, with no result: 2,060 s on 16 vCPUs (AMD EPYC)."]}